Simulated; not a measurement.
{"formula": "PdCrIrO6", "space_group": "P-31c", "property": "relaxed structure and formation energy", "method": {"name": "r²SCAN", "program": "Our DFT code, and our DFT code for spin–orbit coupling, in r²SCAN's locally collinear form", "known_error": "On oxides and halides in our tests, it missed measured formation enthalpies by 0.07 eV per atom and volumes by 1% on average. Its competing phases and elements may have used any of our builds. Put on one zero, their energies agreed within 0.13 meV per atom in nine of ten, but about one magnetic run in fifty ended in another state."}, "notes": ["A learned potential took the relaxation's first steps, and DFT finished it. No distortion of lower symmetry was looked for, except any that an order of spins or orbitals brings, so the crystal may be unstable against one.", "The hull is built from a list of measured and predicted phases of these elements, in the same method. Most of those were relaxed by a learned potential and then loosely by DFT, which in a few left the potential's cell as it was.", "In our tests the cohesive energies of 22 transition metals missed by 0.4 eV per atom on average, and a compound carries its elements' errors in proportion.", "Our list of phases has no other structure of this formula, so none was compared.", "Without a U, r²SCAN can turn an insulating oxide or halide with moments into a metal.", "The magnetic orders were compared without spin–orbit coupling, which is strong on Ir, and can change which is lowest.", "r²SCAN can give a metal moments that are too large, or that the real one lacks, and can choose the wrong order."], "caution": "Some of these results are doubtful; see the notes after them.", "values": {"formation_energy_eV_per_atom": -1.132, "energy_above_hull_meV_per_atom": 80, "cohesive_energy_eV_per_atom": 4.66, "band_gap_eV": 0.0, "states_at_fermi_level_per_eV_per_atom": 0.27, "unenhanced_sommerfeld_coefficient_mJ_per_K2_per_mol_of_atoms": 0.63, "density_g_per_cm3": 8.06, "volume_Å3_per_atom": 10.22, "magnetic_order": "ferrimagnetic", "kind_of_order_is_decided_in_this_method": true, "net_moment_μB_per_formula_unit": 1.0, "formation_energy_with_spin_orbit_eV_per_atom": -1.144, "band_gap_with_spin_orbit_eV": 0.0, "states_at_fermi_level_with_spin_orbit_per_eV_per_atom": 0.32, "dimensions_of_bonding": 3, "is_polar": false, "nearest_neighbours_Å": {"Cr–O": 1.91, "Ir–O": 1.95, "Pd–O": 2.06}, "neighbours": {"Pd": "6 O at 2.06 Å [PdO₆ octahedron, angles 86 to 94°]", "Cr": "6 O at 1.91 Å [CrO₆ octahedron, angles 86 to 92°]", "Ir": "6 O at 1.95 Å [IrO₆ octahedron, angles 83 to 93°]", "O": "1 Cr at 1.91 Å, 1 Ir at 1.95 Å and 1 Pd at 2.06 Å"}, "shortest_distances_of_other_pairs_Å": {"Cr–Ir": 2.85, "Pd–Cr": 3.59, "Pd–Ir": 3.59}, "lowest_mixture_of_other_formulas": [{"formula": "PdIrO4", "space_group": "P2/m", "share_of_atoms": 0.444, "formation_energy_eV_per_atom": -0.719, "structure_is_from": "our own calculations"}, {"formula": "Cr5O12", "space_group": "Pbcn", "share_of_atoms": 0.315, "formation_energy_eV_per_atom": -1.969, "structure_is_from": "the Materials Project"}, {"formula": "CrIr2O6", "space_group": "P4_2/mnm", "share_of_atoms": 0.167, "formation_energy_eV_per_atom": -1.377, "structure_is_from": "our own calculations"}, {"formula": "PdO", "space_group": "P4_2/mmc", "share_of_atoms": 0.074, "formation_energy_eV_per_atom": -0.586, "structure_is_from": "the Materials Project"}], "energy_above_that_mixture_meV_per_atom": 80}, "structure": {"cell": {"a": 4.942, "c": 8.699}, "sites": [["Pd", "2b", 0, 0, 0], ["Cr", "2c", "1/3", "2/3", 0.25], ["Ir", "2d", "2/3", "1/3", 0.25], ["O", "12i", -0.0064, 0.3481, 0.6273]], "relaxed_in": "r²SCAN", "before_relaxation": {"source": "a calculated one from the Alexandria database", "space_group": "P-31c", "cell": {"a": 5.069, "c": 8.749}, "sites": [["Pd", "2b", 0, 0, 0], ["Cr", "2c", "1/3", "2/3", 0.25], ["Ir", "2d", "2/3", "1/3", 0.25], ["O", "12i", 0.0019, 0.3535, 0.6267]]}}, "notes_on_the_results": {"notes": ["The values with spin–orbit coupling rest on a further run, with no atom moved and the spins started along c. All the others leave it out. In our tests on six compounds, our DFT code and VASP differed by 0.01 eV per atom on average in the coupling's effect on the formation energy. The states vary steeply with energy near the Fermi level, so their average can be far from the density at that level itself.", "The states at the Fermi level are averaged over about 0.1 eV. Its bands overlap so little that this average may be what gives it most of them, so they and the Sommerfeld coefficient are only rough.", "Through its 6 O, Pd shares corners with 6 Cr and 6 Ir. Through its 6 O, Cr shares edges with 3 Ir, and corners with 6 Pd. Through its 6 O, Ir shares edges with 3 Cr, and corners with 6 Pd.", "The formation energy is relative to fcc Pd (ferromagnetic in r²SCAN, unlike the real metal; the moments lower that metal by about 10 meV per Pd atom), antiferromagnetic bcc Cr, fcc Ir and O₂ molecules.", "It has no gap, as the valence and conduction bands overlap, by at least 0.20 eV.", "With spin–orbit coupling it has no gap, as the valence and conduction bands, of both spins together, overlap by at least 0.16 eV. Without it there is none, as they overlap by at least 0.20 eV. The two overlaps come from different k-points, so a change in them needn't all be the coupling's.", "With spin–orbit coupling, Ir's spin density can point many ways within each atom, and r²SCAN has no unique form for that. The run with it takes the locally collinear form, which follows the spin's direction at each point. The gap and Ir's spin can depend strongly on that choice, and on the code. The projected form, which is our DFT code's default and takes only the spin along one axis, tends to give narrower gaps, and the multicollinear form wider ones. None is known to be the most accurate. We haven't tested this form's energies or densities of states against another code."]}, "run_times": {"relaxation_and_ground_state": ["The learned potential PET-OMat, first guess at the structure, which DFT may not use (18 atoms): 10 s on 4 vCPUs (AMD EPYC).", "Our DFT code, r²SCAN single point (18 atoms, 75 k-points, spin-polarised): 2.6 min on 4 vCPUs (AMD EPYC).", "Our DFT code, r²SCAN relaxation, 4 runs: from 18 s (18 atoms, 320 k-points, spin-polarised, 6 steps) to 67 s (36 atoms, 108 k-points, spin-polarised, 6 steps) on 16 vCPUs (AMD EPYC), summing to 2.3 min.", "Our DFT code, r²SCAN single point, 7 runs (18 atoms, light settings): from 10 s (196 k-points) to 22 s (192 k-points, spin-polarised) on 4 vCPUs (AMD EPYC), summing to 2.0 min.", "Our DFT code, r²SCAN single point, 19 runs (spin-polarised): from 7 s (18 atoms, 196 k-points, light settings) to 1.7 min (36 atoms, 300 k-points) on 16 vCPUs (AMD EPYC), summing to 8.3 min.", "Our DFT code, r²SCAN single point with band energies, 6 runs (18 atoms, 600 k-points, spin-polarised): from 18 s (bands at 21 k-points) to 38 s (bands at 474 k-points) on 16 vCPUs (AMD EPYC), summing to 2.3 min.", "Our DFT code, r²SCAN single point with band energies (18 atoms, 144 k-points, bands at 16 k-points, with the density of states on a finer mesh, spin-polarised): 3.8 min on 4 vCPUs (Intel Xeon).", "Our DFT code, r²SCAN+SOC single point with band energies (18 atoms, 144 k-points, bands at 16 k-points, with a search for the band edges over many further k-points, with the density of states on a finer mesh): 29 min on 4 vCPUs (Intel Xeon).", "Together these used 6.0 vCPU-hours."]}}